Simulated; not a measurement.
{"formula": "K3Cr2P3S12", "space_group": "P2_1/c", "property": "magnetic order and moments", "units": {"net spin moment": "μB per formula unit", "spin moment of Cr": "μB"}, "notes": ["An atom's calculated moment is the spin within a sphere whose radius is about 0.4 of its shortest bond. That isn't what is measured: in an ionic crystal it leaves out part of the ion's spin, a tenth in one test. So no difference from a measured moment is worked out.", "The measured volume is a single paper's, mostly at room temperature, and other papers' can differ from it by 1 or 2%.", "A ground state's magnetic order is among collinear orders.", "A ground state's net spin moment is of the spins alone.", "A ground state's spin moment of Cr is of the spin within an atomic sphere.", "A hybrid's magnetic order is among a few collinear orders from r²SCAN's search.", "The starting structure is a measured one from the Crystallography Open Database, with 80 atoms in the primitive cell.", "The ground states with a U are in PBE+U (U = 2.8 eV on Cr).", "Each ground state has the lowest of a few collinear magnetic orders, which needn't be the real crystal's.", "A method without structure_from relaxed the crystal itself. Its time sums all of its runs on this crystal, with any search of magnetic orders. A method with structure_from starts from that ground state, whose runs its time leaves out, and so does one with relaxed_again_from, which then relaxes the crystal by its own method. Runs on elements and free atoms, which many crystals share, are mostly left out too. Machines differ, so like runs' times can differ severalfold. K-points are counted before symmetry."], "caution": "Some of these results are doubtful; see the notes after them.", "calculated": {"the local density approximation": [{"method": "LDA", "program": "our DFT code", "qualified_as": {"net spin moment": "in its own antiferromagnetic order"}, "caution": "Some of these results are doubtful; see the notes after them.", "values": {"magnetic order": "antiferromagnetic", "net spin moment": 0.0, "spin moment of Cr": 2.4}, "volume_above_measured_percent": -9.4, "vCPU_hours": 14, "longest_run": "Our DFT code, LDA single point with band energies (80 atoms, 24 k-points, bands at 28 k-points, spin-polarised): 4.7 min on 16 vCPUs (AMD EPYC)"}], "GGAs": [{"method": "AM05", "program": "VASP 6.6.1", "qualified_as": {"net spin moment": "in its own antiferromagnetic order"}, "caution": "Some of these results are doubtful; see the notes after them.", "values": {"magnetic order": "antiferromagnetic", "net spin moment": 0.0, "spin moment of Cr": 2.57}, "volume_above_measured_percent": 9.4}, {"method": "BLYP", "program": "our DFT code", "qualified_as": {"net spin moment": "in its own antiferromagnetic order"}, "caution": "Some of these results are doubtful; see the notes after them.", "values": {"magnetic order": "antiferromagnetic", "net spin moment": 0.0, "spin moment of Cr": 2.67}, "volume_above_measured_percent": 20.7, "vCPU_hours": 10, "longest_run": "Our DFT code, BLYP single point with band energies (80 atoms, 16 k-points, bands at 26 k-points, spin-polarised): 5.4 min on 16 vCPUs (AMD EPYC)"}, {"method": "PBE", "program": "VASP 6.6.1", "qualified_as": {"net spin moment": "in its own antiferromagnetic order"}, "caution": "Some of these results are doubtful; see the notes after them.", "values": {"magnetic order": "antiferromagnetic", "net spin moment": 0.0, "spin moment of Cr": 2.61}, "volume_above_measured_percent": 10.8}, {"method": "PBE", "program": "our DFT code", "qualified_as": {"net spin moment": "in its own antiferromagnetic order"}, "caution": "Some of these results are doubtful; see the notes after them.", "values": {"magnetic order": "antiferromagnetic", "net spin moment": 0.0, "spin moment of Cr": 2.61}, "volume_above_measured_percent": 10.9, "vCPU_hours": 9.2, "longest_run": "Our DFT code, PBE single point with band energies (80 atoms, 16 k-points, bands at 36 k-points, spin-polarised): 6.8 min on 16 vCPUs (AMD EPYC)"}, {"method": "PBEsol", "program": "our DFT code", "qualified_as": {"net spin moment": "in its own antiferromagnetic order"}, "values": {"magnetic order": "antiferromagnetic", "net spin moment": 0.0, "spin moment of Cr": 2.55}, "volume_above_measured_percent": 0.9, "vCPU_hours": 11, "longest_run": "Our DFT code, PBEsol single point with band energies (80 atoms, 24 k-points, bands at 37 k-points, spin-polarised): 5.9 min on 16 vCPUs (AMD EPYC)"}, {"method": "PBEsol", "program": "VASP 6.6.1", "qualified_as": {"net spin moment": "in its own antiferromagnetic order"}, "values": {"magnetic order": "antiferromagnetic", "net spin moment": 0.0, "spin moment of Cr": 2.55}, "volume_above_measured_percent": 0.9}, {"method": "revPBE", "program": "our DFT code", "qualified_as": {"net spin moment": "in its own antiferromagnetic order"}, "caution": "Some of these results are doubtful; see the notes after them.", "values": {"magnetic order": "antiferromagnetic", "net spin moment": 0.0, "spin moment of Cr": 2.67}, "volume_above_measured_percent": 21.4, "vCPU_hours": 10, "longest_run": "Our DFT code, revPBE single point with band energies (80 atoms, 16 k-points, bands at 20 k-points, spin-polarised): 3.1 min on 16 vCPUs (AMD EPYC)"}, {"method": "RPBE", "program": "our DFT code", "qualified_as": {"net spin moment": "in its own antiferromagnetic order"}, "caution": "Some of these results are doubtful; see the notes after them.", "values": {"magnetic order": "antiferromagnetic", "net spin moment": 0.0, "spin moment of Cr": 2.69}, "volume_above_measured_percent": 22.1, "vCPU_hours": 11, "longest_run": "Our DFT code, RPBE single point with band energies (80 atoms, 16 k-points, bands at 22 k-points, spin-polarised): 6.9 min on 16 vCPUs (AMD EPYC)"}], "GGAs with dispersion forces": [{"method": "BEEF-vdW", "program": "VASP 6.6.1", "qualified_as": {"net spin moment": "in its own antiferromagnetic order"}, "caution": "Some of these results are doubtful; see the notes after them.", "values": {"magnetic order": "antiferromagnetic", "net spin moment": 0.0, "spin moment of Cr": 2.73}, "volume_above_measured_percent": 8.2}, {"method": "optB86b-vdW", "program": "VASP 6.6.1", "qualified_as": {"net spin moment": "in its own antiferromagnetic order"}, "caution": "Some of these results are doubtful; see the notes after them.", "values": {"magnetic order": "antiferromagnetic", "net spin moment": 0.0, "spin moment of Cr": 2.63}, "volume_above_measured_percent": -2.6}, {"method": "optB88-vdW", "program": "VASP 6.6.1", "qualified_as": {"net spin moment": "in its own antiferromagnetic order"}, "caution": "Some of these results are doubtful; see the notes after them.", "values": {"magnetic order": "antiferromagnetic", "net spin moment": 0.0, "spin moment of Cr": 2.64}, "volume_above_measured_percent": -1.6}, {"method": "PBE+D3", "program": "our DFT code", "qualified_as": {"net spin moment": "in its own antiferromagnetic order"}, "caution": "Some of these results are doubtful; see the notes after them.", "values": {"magnetic order": "antiferromagnetic", "net spin moment": 0.0, "spin moment of Cr": 2.55}, "volume_above_measured_percent": -4.4, "vCPU_hours": 11, "longest_run": "Our DFT code, PBE+D3 single point with band energies (80 atoms, 24 k-points, bands at 60 k-points, spin-polarised): 5.5 min on 16 vCPUs (AMD EPYC)"}, {"method": "rev-vdW-DF2", "program": "VASP 6.6.1", "qualified_as": {"net spin moment": "in its own antiferromagnetic order"}, "caution": "Some of these results are doubtful; see the notes after them.", "values": {"magnetic order": "antiferromagnetic", "net spin moment": 0.0, "spin moment of Cr": 2.62}, "volume_above_measured_percent": -1.9}, {"method": "revPBE+D3", "program": "our DFT code", "qualified_as": {"net spin moment": "in its own antiferromagnetic order"}, "caution": "Some of these results are doubtful; see the notes after them.", "values": {"magnetic order": "antiferromagnetic", "net spin moment": 0.0, "spin moment of Cr": 2.56}, "volume_above_measured_percent": -7.6, "vCPU_hours": 11, "longest_run": "Our DFT code, revPBE+D3 single point with band energies (80 atoms, 24 k-points, bands at 45 k-points, spin-polarised): 5.3 min on 16 vCPUs (AMD EPYC)"}, {"method": "rVV10", "program": "VASP 6.6.1", "qualified_as": {"net spin moment": "in its own antiferromagnetic order"}, "caution": "Some of these results are doubtful; see the notes after them.", "values": {"magnetic order": "antiferromagnetic", "net spin moment": 0.0, "spin moment of Cr": 2.56}, "volume_above_measured_percent": -2.2}, {"method": "vdW-DF-cx", "program": "VASP 6.6.1", "qualified_as": {"net spin moment": "in its own antiferromagnetic order"}, "caution": "Some of these results are doubtful; see the notes after them.", "values": {"magnetic order": "antiferromagnetic", "net spin moment": 0.0, "spin moment of Cr": 2.62}, "volume_above_measured_percent": -1.9}, {"method": "vdW-DF2", "program": "VASP 6.6.1", "qualified_as": {"net spin moment": "in its own antiferromagnetic order"}, "values": {"magnetic order": "antiferromagnetic", "net spin moment": 0.0, "spin moment of Cr": 2.69}, "volume_above_measured_percent": 6.8}, {"method": "vdW-DF3-opt2", "program": "VASP 6.6.1", "qualified_as": {"net spin moment": "in its own antiferromagnetic order"}, "caution": "Some of these results are doubtful; see the notes after them.", "values": {"magnetic order": "antiferromagnetic", "net spin moment": 0.0, "spin moment of Cr": 2.61}, "volume_above_measured_percent": -3.5}], "meta-GGAs": [{"method": "revTPSS", "program": "VASP 6.6.1", "qualified_as": {"magnetic order": "undecided"}, "caution": "Some of these results are doubtful; see the notes after them.", "values": {"magnetic order": "ferromagnetic", "net spin moment": 6.0, "spin moment of Cr": 2.63}, "volume_above_measured_percent": 9.5}, {"method": "r²SCAN", "program": "our DFT code", "qualified_as": {"net spin moment": "in its own antiferromagnetic order"}, "values": {"magnetic order": "antiferromagnetic", "net spin moment": 0.0, "spin moment of Cr": 2.73}, "volume_above_measured_percent": 4.3, "vCPU_hours": 14, "longest_run": "Our DFT code, r²SCAN single point with band energies (80 atoms, 24 k-points, bands at 28 k-points, spin-polarised): 6.1 min on 16 vCPUs (AMD EPYC)"}, {"method": "r²SCAN", "program": "VASP 6.6.1", "qualified_as": {"net spin moment": "in its own antiferromagnetic order"}, "values": {"magnetic order": "antiferromagnetic", "net spin moment": 0.0, "spin moment of Cr": 2.73}, "volume_above_measured_percent": 4.2}, {"method": "r²SCAN+D3", "program": "our DFT code", "qualified_as": {"net spin moment": "in its own antiferromagnetic order"}, "values": {"magnetic order": "antiferromagnetic", "net spin moment": 0.0, "spin moment of Cr": 2.72}, "volume_above_measured_percent": -2.0, "vCPU_hours": 11, "longest_run": "Our DFT code, r²SCAN+D3 single point (80 atoms, 24 k-points, spin-polarised): 4.5 min on 16 vCPUs (AMD EPYC)"}, {"method": "r²SCAN+D4", "program": "our DFT code", "qualified_as": {"net spin moment": "in its own antiferromagnetic order"}, "values": {"magnetic order": "antiferromagnetic", "net spin moment": 0.0, "spin moment of Cr": 2.72}, "volume_above_measured_percent": -0.7, "vCPU_hours": 11, "longest_run": "Our DFT code, r²SCAN+D4 single point with band energies (80 atoms, 24 k-points, bands at 51 k-points, spin-polarised): 5.8 min on 16 vCPUs (AMD EPYC)"}, {"method": "r²SCAN+rVV10", "program": "our DFT code", "qualified_as": {"net spin moment": "in its own antiferromagnetic order"}, "values": {"magnetic order": "antiferromagnetic", "net spin moment": 0.0, "spin moment of Cr": 2.72}, "volume_above_measured_percent": -1.7, "vCPU_hours": 14, "longest_run": "Our DFT code, r²SCAN+rVV10 single point with band energies (80 atoms, 24 k-points, bands at 34 k-points, spin-polarised): 6.2 min on 16 vCPUs (Intel Xeon)"}], "functionals with a Hubbard U": [{"method": "PBE+U", "program": "our DFT code", "qualified_as": {"magnetic order": "undecided"}, "caution": "Some of these results are doubtful; see the notes after them.", "values": {"magnetic order": "ferromagnetic", "net spin moment": 6.0, "spin moment of Cr": 2.91}, "volume_above_measured_percent": 11.5, "vCPU_hours": 9.5, "longest_run": "Our DFT code, PBE+U single point with band energies (80 atoms, 16 k-points, bands at 33 k-points, spin-polarised): 5.5 min on 16 vCPUs (AMD EPYC)"}], "hybrid functionals": [{"method": "B3LYP", "program": "our DFT code", "qualified_as": {"net spin moment": "in its own antiferromagnetic order"}, "caution": "Some of these results are doubtful; see the notes after them.", "values": {"magnetic order": "antiferromagnetic", "net spin moment": 0.0, "spin moment of Cr": 2.81}, "volume_above_measured_percent": 16.5, "vCPU_hours": 42, "longest_run": "Our DFT code, B3LYP single point (80 atoms, 2 k-points, spin-polarised): 29 min on 32 vCPUs (Intel Xeon)"}, {"method": "HSE06", "program": "our DFT code", "qualified_as": {"net spin moment": "in its own antiferromagnetic order"}, "caution": "Some of these results are doubtful; see the notes after them.", "values": {"magnetic order": "antiferromagnetic", "net spin moment": 0.0, "spin moment of Cr": 2.81}, "volume_above_measured_percent": 9.3, "vCPU_hours": 39, "longest_run": "Our DFT code, HSE06 single point (80 atoms, 2 k-points, spin-polarised): 16 min on 32 vCPUs (AMD EPYC)"}, {"method": "HSE06+D3", "program": "our DFT code", "qualified_as": {"net spin moment": "in its own antiferromagnetic order"}, "caution": "Some of these results are doubtful; see the notes after them.", "values": {"magnetic order": "antiferromagnetic", "net spin moment": 0.0, "spin moment of Cr": 2.79}, "volume_above_measured_percent": -6.7, "vCPU_hours": 32, "longest_run": "Our DFT code, HSE06+D3 single point (80 atoms, 2 k-points, spin-polarised): 12 min on 32 vCPUs (AMD EPYC)"}, {"method": "HSEsol", "program": "our DFT code", "qualified_as": {"net spin moment": "in its own antiferromagnetic order"}, "caution": "Some of these results are doubtful; see the notes after them.", "values": {"magnetic order": "antiferromagnetic", "net spin moment": 0.0, "spin moment of Cr": 2.78}, "volume_above_measured_percent": 2.1, "vCPU_hours": 794, "longest_run": "Our DFT code, HSEsol single point with band energies, unfinished (80 atoms, 4 k-points, bands at 1 k-point, spin-polarised): 10 h on 32 vCPUs (AMD EPYC)"}, {"method": "PBE0", "program": "our DFT code", "qualified_as": {"net spin moment": "in its own antiferromagnetic order"}, "caution": "Some of these results are doubtful; see the notes after them.", "values": {"magnetic order": "antiferromagnetic", "net spin moment": 0.0, "spin moment of Cr": 2.81}, "volume_above_measured_percent": 9.1, "vCPU_hours": 44, "longest_run": "Our DFT code, PBE0 single point (80 atoms, 2 k-points, spin-polarised): 23 min on 32 vCPUs (Intel Xeon)"}, {"method": "r²SCAN0", "program": "our DFT code", "qualified_as": {"net spin moment": "in its own antiferromagnetic order"}, "caution": "Some of these results are doubtful; see the notes after them.", "values": {"magnetic order": "antiferromagnetic", "net spin moment": 0.0, "spin moment of Cr": 2.84}, "volume_above_measured_percent": 4.4, "vCPU_hours": 39, "longest_run": "Our DFT code, r²SCAN0 single point (80 atoms, 2 k-points, spin-polarised): 19 min on 32 vCPUs (AMD EPYC)"}, {"method": "r²SCANh", "program": "our DFT code", "qualified_as": {"net spin moment": "in its own antiferromagnetic order"}, "values": {"magnetic order": "antiferromagnetic", "net spin moment": 0.0, "spin moment of Cr": 2.79}, "volume_above_measured_percent": 4.3, "vCPU_hours": 40, "longest_run": "Our DFT code, r²SCANh single point (80 atoms, 2 k-points, spin-polarised): 20 min on 32 vCPUs (Intel Xeon)"}]}, "without_a_value": [{"methods": ["SCAN in VASP", "MS2 in VASP"], "why": "It gave no result. VASP ran short of memory."}, {"methods": ["LAK in VASP", "r²SCAN in ABINIT", "r²SCAN-L in VASP"], "why": "It gave no result. It was stopped before it finished."}, {"methods": ["OFR2 in VASP"], "why": "Our set-up doesn't run it."}, {"methods": ["linear response for U and V"], "why": "It gave no result. The calculation needed more memory than a run is given here."}, {"methods": ["linear response for U and V in r²SCAN"], "why": "Our set-up doesn't run it: At this cell's size and symmetry, the linear response could outlast the time that a run is given here."}], "notes_on_the_results": {"notes_on_several_methods": [{"methods": ["LDA", "AM05", "BLYP", "PBE", "revPBE", "RPBE", "BEEF-vdW", "optB86b-vdW", "optB88-vdW", "PBE+D3", "rev-vdW-DF2", "revPBE+D3", "rVV10", "vdW-DF-cx", "vdW-DF3-opt2", "revTPSS", "PBE+U", "B3LYP", "HSE06", "HSE06+D3", "HSEsol", "PBE0", "r²SCAN0"], "note": "Its relaxation moved far from the starting structure, so its bonding may differ from the real crystal's."}, {"methods": ["LDA", "BLYP", "PBE+D3", "revPBE+D3"], "note": "The order that is lowest in the list has no final run to set against this one, so the pattern of the opposed spins is in doubt."}]}}